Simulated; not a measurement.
{"formula": "LuCr2Si2", "space_group": "I4/mmm", "property": "magnetocrystalline anisotropy and orbital moments", "method": {"name": "r²SCAN with spin–orbit coupling, in the projected form, by second variation, summed by tetrahedra", "program": "dft", "known_error": "On 20 ferromagnetic metals in our tests, given their measured structures and orders, it had the measured easy direction for 16 and the anisotropy constant within a factor of two for 10, but another order can reverse its sign. r²SCAN has no unique form for spins that can tilt. On 60 random magnets with small cells, in the DFT code but with smearing, older PAW data and coarser k-meshes, the spin–orbit part in its multicollinear form, which we trust less, differed from the projected form's by a median of 21%, and had the other sign for 6. In the projected form, second variation came within 10% of self-consistent runs for 56 of the 58 of those that had both."}, "notes": ["In the calculated order, spins are opposed in all of the Cr–Cr pairs at 2.76 Å and in none at 3.91 Å. The real crystal's pattern can be another.", "The anisotropy is for 0 K, and includes the dipolar energy. We haven't tested the orbital moments against measurements.", "The remaining notes are on the crystal's structure and ground state.", "r²SCAN can give a metal moments that are too large, or that the real one lacks, and can choose the wrong order.", "r²SCAN's large moments on Cr made several metals' volumes over 5% too large in our tests."], "structure": {"cell": {"a": 3.907, "c": 10.648}, "sites": [["Lu", "2a", 0, 0, 0], ["Cr", "4d", 0, 0.5, 0.25], ["Si", "4e", 0, 0, 0.3899]], "relaxed_in": "r²SCAN", "starting_structure": "a calculated one from the Materials Project"}, "values": {"anisotropy_constant_MJ_per_m3": 0.48, "anisotropy_energy_meV_per_magnetic_atom": 0.12, "easy_axis": "c", "direction_is_clear_of_the_k_point_error": true, "orbital_moments_μB": {"spins along c": {"Cr": -0.016}, "spins along a": {"Cr": -0.016}}}, "ground_state": {"method": "r²SCAN", "program": "dft", "energy_above_hull_meV_per_atom": 0, "magnetic_order": "antiferromagnetic"}, "notes_on_the_results": {"notes": ["Spin–orbit coupling is added to the collinear state by second variation. In r²SCAN the spin moments within atomic spheres are Cr ±2.74 μB.", "The easy axis is c. Spins at right angles to it, along a, cost 0.122 meV per magnetic atom more, so K = 0.48 MJ/m³.", "In meV per magnetic atom, the energy along a less that along c is made of +0.075 from spin–orbit coupling in second variation with smearing, +0.002 from removing the smearing and +0.046 from the dipolar fields between the atoms (without a sample's shape). Half the change in each element's spin–orbit energy is Lu +0.084, Cr −0.011, Si +0.000. That splits what two elements cause together equally between them, and would add up to the first part if second order were exact.", "Orbital moments are means over a site's atoms, projected on orthogonalised (Löwdin) atomic orbitals, in second variation, and positive where parallel to the atom's spin.", "The dipolar part is summed over the spin density of the run without spin–orbit coupling. It leaves out each atom's field on itself, taking an atom to be all the points that lie nearest to it. With touching spheres as the atoms, it would be +0.048 meV per magnetic atom, in place of +0.046.", "In its projected form, r²SCAN sees the spin density only along the direction that is being tested, so a tilt of the spins away from that direction has no exchange field.", "The finest k-mesh has 4,096 points. The directions' energies are summed on it by tetrahedra, which have no smearing but converge more slowly with the k-mesh. The density, the spin and orbital moments and the elements' shares have a Gaussian smearing of 0.1 eV. The PAW data and the cutoff, of 528 eV, are the defaults of the DFT code."]}, "run_times": {"this_property": ["r²SCAN single point (5 atoms, 512 k-points, spin-polarised): 16 s on 4 vCPUs (Intel Xeon).", "NumPy and SciPy, dipolar sum over the spin density: 2 s on 4 vCPUs (Intel Xeon).", "r²SCAN single point with force-theorem magnetic anisotropy, continued from the converged state, 2 runs (5 atoms, 512 k-points, spin-polarised): 31 s and 1.9 min (4,096-point k-mesh for the non-self-consistent bands) on 4 vCPUs (Intel Xeon).", "Together these used 11 vCPU-minutes."]}}